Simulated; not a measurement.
{"formula": "ZrVO4", "space_group": "P2_1/c", "property": "refractive index and optical absorption", "method": {"name": "r²SCAN+U by independent particles, moved to HSE06's gap, without excitons, local fields, phonons or spin–orbit coupling", "program": "dft", "known_error": "We have no test on magnets, and in our tests on 54 other crystals with direct gaps over 1.2 eV, it missed the refractive index measured below the gap by 3% on average."}, "notes": ["HSE06 can hold up moments and open a false gap in a compound that is really a metal, as many with one d electron or a mixed valence are.", "The onsets share the error of HSE06's gap. In our tests on seven magnetic oxides of Ti or V, HSE06's gap was 0.9 to 2.2 eV wider than the measured one.", "The remaining notes are on the crystal's structure and ground state.", "r²SCAN+U can choose the wrong magnetic order, or give one to a crystal that really has none.", "A U can give moments to a compound with one d electron that really has none, as it does the metal SrVO₃, and VO₂, whose ions really pair."], "caution": "Some of these results are doubtful; see the notes after them.", "structure": {"cell": {"a": 5.568, "b": 4.684, "c": 5.591, "beta": 111.69}, "sites": [["Zr", "2a", 0, 0, 0], ["V", "2d", 0.5, 0, 0.5], ["O", "4e", 0.1617, 0.1743, 0.3641], ["O", "4e", 0.3677, 0.7141, 0.66]], "relaxed_in": "r²SCAN+U (U = 1 eV on V)", "starting_structure": "a calculated one from the Alexandria database"}, "values": {"refractive_index_at_long_wavelengths": 2.34, "electronic_permittivity": 5.49, "refractive_index_at_589_nm": 2.47, "refractive_index_at_589_nm_by_polarisation": {"at 33° from a": 2.39, "along b": 2.51, "at 11° from c": 2.52}, "birefringence_at_long_wavelengths": 0.079, "birefringence_at_589_nm": 0.135, "abbe_number": null, "onset_of_direct_absorption_at_1_per_μm_eV": 2.54, "onset_above_band_gap_eV": 0.17, "onset_of_direct_absorption_at_10_per_μm_eV": 3.77, "direct_absorption_at_589_nm_per_μm": 0, "efficiency_of_an_ideal_solar_cell_0.5_μm_thick_by_direct_absorption_percent": 10.7}, "ground_state": {"method": "r²SCAN+U", "program": "dft", "energy_above_hull_meV_per_atom": 92, "magnetic_order": "antiferromagnetic"}, "notes_on_the_results": {"notes": ["Every transition is moved up by 1.51 eV, which makes the least direct gap 2.45 eV, as in HSE06. The band gap in HSE06 is 2.36 eV, and without phonons nothing is absorbed between the two.", "The transition across r²SCAN+U's least direct gap is forbidden or nearly so: its Kane energy 2|p|²/m is under 0.01 eV. The first transition at that point whose mean Kane energy is 1 eV or more lies 1.27 eV higher.", "Some polarisation reaches 1 per μm at 2.51 eV, and at 2.91 eV all of them do, a spread of 0.41 eV. The first polarisation lies along b and the last at 39° from a, 90° apart.", "Up to 9 eV, the mean ε₂, smoothed by 0.1 eV, has peaks of 0.87 at 2.9 eV, 6.5 at 4.8 eV and 6.4 at 7.8 eV.", "The mean index rises by 0.1793 from 656 to 486 nm, for an Abbe number of 8.2, which doesn't count, since the crystal absorbs at or near those wavelengths.", "Sunlight (AM1.5G) offers 8.0 mA/cm² above the band gap of 2.36 eV, of which a film 500 nm thick on a mirror, with no reflection at its front, absorbs 5.6 by direct transitions. With only the radiative loss of a perfect absorber with that gap, a film's efficiency would be 10.7%. That is as uncertain as the absorption near the edge.", "The shift exceeds the gap that it corrects, so the strength of the absorption near the edge is uncertain. Where that absorption is strong, the index is uncertain too, even at long wavelengths. In a magnet one shift for all transitions is crude, and those within an ion's own shell, which colour many such crystals, are missing.", "The remaining notes are on the crystal's structure and ground state.", "Another structure of this formula, one from Alexandria in space group P2/c, lies 86 meV per atom below the crystal."]}, "run_times": {"this_property": ["HSE06 single point with band energies (24 atoms, 32 k-points, bands at 6 k-points, spin-polarised): 86 s on 16 vCPUs (AMD EPYC).", "r²SCAN+U single point with independent-particle optics (24 atoms, 128 k-points, 64-point k-mesh for the optics, 201 bands, k·p interpolation between the k-points, spin-polarised): 61 s on 16 vCPUs (AMD EPYC).", "r²SCAN+U single point with independent-particle optics (24 atoms, 128 k-points, 1 k-point for the optics, 70 empty bands, spin-polarised): 63 s on 16 vCPUs (AMD EPYC).", "Together these used 56 vCPU-minutes."]}}